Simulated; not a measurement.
{"formula": "Y6TeO12", "space_group": "R-3", "property": "point defect", "of": {"defect": "interstitial Te"}, "method": {"name": "HSE06 supercell at one k-point, with the atoms held where r²SCAN left them after a search in PBEsol, and corrected for its size", "program": "VASP 6.6.1, with our DFT code for the band gap and the permittivities, and pydefect 0.10.1 for the correction", "known_error": "This sort of defect wasn't checked systematically, but donors' levels deeper than 0.1 eV were 0.3 eV from measured ones on average, and anion vacancies' 0.5 eV."}, "notes": ["Charges from +6 to +2 were calculated, in a supercell of 76 atoms whose images lie 9.8 Å apart. There, at one mean-value k-point, away from Γ, VASP relaxed 19 defect structures with PBEsol, and then, with r²SCAN, the best at each charge that the defect held. A relaxation stops, often at its first step in the second functional, once it is predicted to gain under 4 meV more in the first or 8 meV in the second, and that gain is counted. One that runs out of steps may have up to 50 meV left. The size correction (after Kumagai and Oba) uses a static permittivity of 13.5 to 14.3 by axis.", "Only its likeliest places were calculated, so a lower one may have been missed. Only the nearest neighbours are listed, so longer bonds may be left out.", "The remaining notes are on the crystal's structure and ground state.", "The gap in r²SCAN is typically 20 to 30% too narrow, by our tests."], "caution": "Some of these results are doubtful; see the notes after them.", "values": {"host_band_gap_eV": 4.75, "stable_charges": null, "transition_levels": [{"charges": "+6/+4", "above_valence_band_eV": 1.19, "below_conduction_band_eV": 3.56}, {"charges": "+4/+2", "above_valence_band_eV": 2.17, "below_conduction_band_eV": 2.58}, {"charges": "+2/+1", "above_valence_band_eV": null, "below_conduction_band_eV": null}, {"charges": "+1/0", "above_valence_band_eV": null, "below_conduction_band_eV": null}]}, "structure": {"cell": {"a": 9.784, "c": 9.333}, "sites": [["Y", "18f", 0.0415, 0.2532, 0.6441], ["Te", "3a", 0, 0, 0], ["O", "18f", 0.0318, 0.2241, 0.4011], ["O", "18f", 0.0408, 0.185, 0.8888]], "relaxed_in": "r²SCAN", "starting_structure": "a calculated one from the Materials Project"}, "ground_state": {"method": "r²SCAN", "program": "our DFT code", "energy_above_hull_meV_per_atom": 0, "magnetic_order": "none"}, "notes_on_the_results": {"notes": ["VASP then ran HSE06 on five of the defect's structures and on the perfect cell, with the atoms held. Those are the states that were stable in r²SCAN or might become so, and the hybrid hasn't tested any other charge. The valence-band top is the perfect cell's highest level, moved by r²SCAN's step from its k-point to the true top, and the gap of 4.7 eV is HSE06's by our DFT code. These values leave out spin–orbit coupling, which hardly changes the ground state's gap.", "The study in r²SCAN has these doubts. Whether a charge more negative than +2 is stable isn't known, since that turns on an energy that this method can't give. The hybrid ran only on its structures, so a level beside a charge of +1 and 0 isn't settled here either.", "As the Fermi level rises through the gap, the defect's charge seems to go from +6 to +4, then +2, then +1, then 0. (+6/+4) lies 1.19 eV above the valence-band top and 3.56 eV below the conduction-band bottom. It takes more than one electron at once (negative U), and there the charge +5 lies 0.60 eV higher. (+4/+2) lies 2.17 eV above the valence-band top and 2.58 eV below the conduction-band bottom. It takes more than one electron at once (negative U), and there the charge +3 lies 0.45 eV higher. (+2/+1) isn't settled: at a charge of +1, its electron might trap itself in so polar a crystal, and no distortion that would trap it was calculated. (+1/0) isn't settled: at a charge of +1, its electron might trap itself in so polar a crystal, and no distortion that would trap it was calculated. It isn't known whether the defect can turn negative.", "Counting from the valence-band top, the study from r²SCAN's energies, in the same gap, has (+6/+4) at 1.21 eV; (+4/+2) at 2.17 eV; (+2/+1) not settled; (+1/0) not settled. Not all of that study's levels are settled.", "At a charge of +4, it has 5 O at 1.94 to 2.19 Å. At a charge of +2, it has 5 O at 2.09 to 2.55 Å. At a charge of +6, it has 6 O at 1.92 Å.", "At a charge of +6 the correction for the cell's size is 7.1 eV. It takes the charge as a point, and hasn't been tested here at so high a charge, so what rests on that state is less sure than usual.", "HSE06 often makes so wide a gap too narrow, by a few tenths of an eV or, in the widest, by over 2 eV, so levels may lie further from one edge or both than is given, and one just inside the true gap may be missed."]}, "run_times": {"this_property": ["Our DFT code, r²SCAN single point (19 atoms, 54 k-points): 10 s on 4 vCPUs (AMD EPYC).", "Our DFT code, HSE06 single point with band energies (19 atoms, 3×3×3 k-mesh, bands at 1 k-point): 40 s on 16 vCPUs (AMD EPYC).", "Our DFT code, r²SCAN single point with band energies (19 atoms, 100 k-points, bands at 4 k-points): 16 s on 4 vCPUs (AMD EPYC).", "Our DFT code, r²SCAN DFPT Γ-point phonons, permittivity and Born charges with their ground state (19 atoms, 54 k-points, further k-points of its own for the field's response): 41 s on 16 vCPUs (AMD EPYC).", "pydefect, finite-size charge corrections, 29 runs: 2 to 4 s each on 4 vCPUs, summing to 83 s.", "Its runs, timed or not, include those on the perfect crystal, and the semilocal search for the defect's structures."]}}